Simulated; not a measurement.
{"formula": "Y2Ti4O11", "space_group": "C2/c", "property": "Seebeck coefficient against doping and temperature", "of": {"carriers": "electrons"}, "method": {"name": "Boltzmann equation at a constant relaxation time, on HSE06's bands with spin–orbit coupling, as our own script fitted them to its levels and r²SCAN's", "program": "The DFT code and BoltzTraP2 26.3.1", "known_error": "In our only tests with gaps over 1 eV in r²SCAN, on three oxides and TiCoSb, whose gaps reach 2.2 eV, it fell short of all 14 measured coefficients, typically by a third. Our checks add no k-points between the lines that a note describes, so a value can occasionally be off by several times what they show, above all where many bands cross near an edge, as in a supercell."}, "notes": ["Each mass is that of one parabolic band with as many electrons and the same conductivity or Seebeck coefficient.", "The values without an axis are for grains of all orientations side by side. In so low a symmetry the axes are the conductivity's principal ones, which are found anew at each doping and temperature.", "While one sign of carrier conducts, the coefficient depends on how the relaxation time changes with energy, and not on its length. The second set of values has scattering in proportion to the density of states, which in doped crystals missed measurements by more, nearly always falling short, and sometimes had the wrong sign.", "Doping only moves the Fermi level in the static crystal's bands, which is crude at 10²¹ per cm³. Phonon drag and polarons are left out, and whether the crystal can be so doped or so heated isn't calculated.", "The remaining notes are on the crystal's structure and ground state.", "In a wide-gap oxide of Ti, V, Nb, Ta, Mo or W, the gap in r²SCAN is typically 0 to 15% below the measured edge of absorption, by our tests."], "caution": "Some of these results are doubtful; see the notes after them.", "structure": {"cell": {"a": 13.288, "b": 5.041, "c": 12.508, "beta": 109}, "sites": [["Y", "8f", 0.197, 0.0093, 0.095], ["Ti", "8f", 0.0308, 0.4486, 0.9027], ["Ti", "8f", 0.1134, 0.0583, 0.3104], ["O", "4e", 0, 0.3473, 0.25], ["O", "8f", 0.0467, 0.1384, 0.6664], ["O", "8f", 0.0698, 0.3452, 0.0568], ["O", "8f", 0.1398, 0.2682, 0.4442], ["O", "8f", 0.1621, 0.2381, 0.9018], ["O", "8f", 0.2223, 0.1817, 0.2762]], "relaxed_in": "r²SCAN", "starting_structure": "a guess, made by putting other elements into another crystal's structure, and relaxing or resizing it with learned potentials"}, "values": {"net_doping_per_cm3": [1e+18, 1e+19, 1e+20, 1e+21], "seebeck_coefficient_microvolt_per_K": {"300 K": [-735, -537, -340, -157], "600 K": [-801, -603, -404, -207], "900 K": [-837, -638, -440, -242]}, "seebeck_coefficient_with_scattering_by_density_of_states_microvolt_per_K": {"300 K": [-667, -469, -273, -100], "600 K": [-768, -570, -372, -183], "900 K": [-816, -618, -420, -225]}, "seebeck_coefficient_by_axis_microvolt_per_K": {"best conducting": {"300 K": [-737, -539, -344, -169], "600 K": [-817, -618, -420, -224], "900 K": [-851, -653, -455, -257]}, "second": {"300 K": [-749, -550, -353, -160], "600 K": [-792, -593, -395, -193], "900 K": [-821, -623, -424, -224]}, "third": {"300 K": [-692, -493, -296, -103], "600 K": [-753, -555, -356, -157], "900 K": [-804, -606, -408, -213]}}, "conductivity_over_relaxation_time_1e18_per_ohm_m_s": {"300 K": [0.0032, 0.032, 0.31, 2.6], "600 K": [0.0019, 0.019, 0.19, 1.7], "900 K": [0.0015, 0.015, 0.14, 1.4]}, "conductivity_over_relaxation_time_by_axis_1e18_per_ohm_m_s": {"best conducting": {"300 K": [0.0046, 0.046, 0.45, 3.7], "600 K": [0.003, 0.03, 0.3, 2.8], "900 K": [0.0025, 0.025, 0.25, 2.3]}, "second": {"300 K": [0.0035, 0.035, 0.35, 3.1], "600 K": [0.0022, 0.022, 0.22, 2.0], "900 K": [0.0015, 0.015, 0.15, 1.4]}, "third": {"300 K": [0.0014, 0.014, 0.13, 0.92], "600 K": [0.00058, 0.0058, 0.057, 0.46], "900 K": [0.00036, 0.0036, 0.035, 0.31]}}, "fermi_level_above_the_conduction_band_bottom_eV": {"300 K": [-0.16, -0.1, -0.04, 0.03], "600 K": [-0.39, -0.27, -0.15, -0.02], "900 K": [-0.62, -0.45, -0.27, -0.08]}, "conductivity_mass_in_electron_masses": {"300 K": [8.9, 8.9, 9.1, 11], "600 K": [15, 15, 15, 16], "900 K": [19, 19, 20, 21]}, "seebeck_mass_in_electron_masses": {"300 K": [6.5, 6.5, 6.5, 6.5], "600 K": [5.4, 5.4, 5.4, 5.1], "900 K": [4.8, 4.8, 4.7, 4.6]}, "highest_power_factor_over_relaxation_time_1e10_W_per_m_K2_s": {"300 K": 6.5, "600 K": 7.5, "900 K": 8.0}, "doping_at_that_power_factor_per_cm3": {"300 K": 8e+20, "600 K": 1e+21, "900 K": 1e+21}, "seebeck_coefficient_at_that_power_factor_microvolt_per_K": {"300 K": -174, "600 K": -207, "900 K": -242}, "gap_of_these_bands_eV": 4.87}, "ground_state": {"method": "r²SCAN", "program": "dft", "energy_above_hull_meV_per_atom": 3, "magnetic_order": "none"}, "notes_on_the_results": {"notes": ["The electrons are so heavy that they may hop rather than move in bands, which the calculation assumes.", "The bands are r²SCAN's, corrected by a fit to HSE06's own levels at 36 k-points. Near the edges the fit misses a point that is left out of it by about 7 meV, on average.", "The bands have a gap of 4.87 eV, against a gap of 3.65 eV in r²SCAN with spin–orbit coupling.", "Within 0.3 eV of their bottom, the conduction bands have minima at the zone-boundary point k = (1, 0, 0) (one valley), at the zone-boundary point k = (1, 0, 0) (one valley, 0.05 eV higher), at a point near k = (1, 0.4, −0.5) (2 valleys, 0.24 eV higher), at a point near k = (0.99, 0.15, −0.5) (2 valleys, 0.28 eV higher) and further off at other points. Here k is in the reciprocal axes of the conventional cell. Valleys with a barrier of under 15 meV between them count as one. Where two bands cross, the interpolation can make the crossing look like a valley.", "The sums count the calculated bands' states within 1.2 eV of the band edges, with BoltzTraP2's limit on the Fermi function's argument (fd._FD_XMAX) set to 60. For the second set, our script finds the mean squared velocity at each energy in bins of 0.005 meV, on up to eight randomly shifted k-meshes.", "BoltzTraP2 interpolated the bands from 291 k-points that symmetry leaves distinct, and misses further points near the edges by about 1 meV. The crystal's lattice planes lie up to 11.8 Å apart, so each k-point near a band edge was put on a line of 12 across the zone, at right angles to those planes. As a check, the sums were repeated with lines of half as many, and with a Fourier series that is smoother from one line to the next, each time with other random shifts. That changes the given tables of Seebeck coefficients and conductivities by 5% or less, with a coefficient's size taken as at least 86 μV/K and at most 500.", "The highest power factor is sought among the dopings of 10¹⁷ to 10²¹ per cm³ that give the coefficient the carriers' own sign, and leave the Fermi level within 0.5 eV of the gap. At 600 and 900 K it is still rising at one of those limits."]}, "run_times": {"this_property": ["r²SCAN+SOC single point with band energies, 4 runs (34 atoms, 30 k-points): from 24 s (bands at 6 k-points) to 57 s (bands at 29 k-points) on 16 vCPUs (AMD EPYC), summing to 2.7 min.", "Gaussian-process model of a hybrid's correction to the bands, 3 runs: 1 to 2 s each on 4 vCPUs (AMD EPYC), summing to 4 s.", "HSE06+SOC single point with band energies, 5 runs (34 atoms, 15 k-points, bands at 6 k-points, light settings): 70 s to 2.1 min each on 32 vCPUs (AMD EPYC), summing to 8.9 min.", "r²SCAN+SOC single point with band energies, 5 runs (34 atoms, 30 k-points, bands at 46 k-points): 83 s to 4.5 min each on 16 vCPUs (Intel Xeon), summing to 13 min.", "BoltzTraP2, band interpolation and Boltzmann transport, 3 runs (34 atoms): from 34 s (35 bands, 150 irreducible k-points) to 43 s (36 bands, 291 irreducible k-points) on 4 vCPUs (AMD EPYC), summing to 1.9 min.", "BoltzTraP2, band interpolation and search for valleys (34 atoms, 36 bands, 67 irreducible k-points): 5 s on 4 vCPUs (AMD EPYC).", "Together these used 9.2 vCPU-hours."]}}